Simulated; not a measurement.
{"formula": "GdMn4Al8", "space_group": "I4/mmm", "property": "orbital make-up of the electronic states", "method": {"name": "r²SCAN, with Löwdin's projections of the states", "program": "our DFT code", "known_error": "In our tests on 61 crystals, our DFT code and VASP agreed within 0.05 eV on a centre and 1 point on a share nine times in ten, but another choice of orbitals often changes a share by 10 to 60% of itself, and typically moves a centre by 0.1 eV, or by 0.3 for an early metal's d and 0.7 for a metal's p."}, "notes": ["Our DFT code projects the states on free atoms' orbitals, made orthogonal by Löwdin's method, and our own script averages over energy, so counts and shares are approximate.", "A shell's centre is the mean energy of the middle 80% of its filled states, over all its element's atoms, and its marks are the means around their 10% and 90% points. Its count includes its share of the bonds, so a formally empty shell has one too.", "r²SCAN puts Gd's filled 4f states about 3 eV too high, and its empty ones too low.", "Energies are from the Fermi level, and states are counted down to −12 eV, or −17 for Gd 5d and Al 3p. A shell may have gaps between its marks, so its centre is a mean and needn't be a level. Weight in a distant band can pull a mark far out, and the centre too.", "Densities of states are of both spins, and are converged to about 5%, except beside narrow peaks and in dips. Those at the Fermi level are averaged over about 0.1 eV, so beside a steep edge they take in its tail.", "The rest of the states lies in shells that aren't named, such as most elements' outer s, or in no orbital, as between the atoms. Most metals' empty p shells aren't projected on, so their neighbours' counts and shares take in part of that weight.", "The d shell of Gd is wide enough to take in part of the neighbours' states, so its weight in the filled states and at the Fermi level can be too high.", "These states are calculated without spin–orbit coupling, which would split Gd 4f.", "The remaining notes are on the crystal's structure and ground state.", "r²SCAN can give a metal moments that are too large, or that the real one lacks, and can choose the wrong order."], "caution": "The crystal's structure or ground state is in some doubt; see the notes after the results.", "structure": {"cell": {"a": 8.843, "c": 5.224}, "sites": [["Gd", "2a", 0, 0, 0], ["Mn", "8f", 0.25, 0.25, 0.25], ["Al", "8i", 0.3428, 0, 0], ["Al", "8j", 0.2745, 0.5, 0]], "relaxed_in": "r²SCAN", "starting_structure": "a calculated one from the Open Quantum Materials Database"}, "values": {"filled_shells": {"Gd 5d": {"electrons_per_atom": 2.5, "centre_eV": -2.37, "lower_mark_eV": -6.0, "upper_mark_eV": -0.5}, "Gd 4f": {"electrons_per_atom": 7.0, "centre_eV": -5.06, "lower_mark_eV": -5.1, "upper_mark_eV": -5.0}, "Mn 3d": {"electrons_per_atom": 5.8, "centre_eV": -2.35, "lower_mark_eV": -4.2, "upper_mark_eV": -0.7}, "Al 3p": {"electrons_per_atom": 2.3, "centre_eV": -3.56, "lower_mark_eV": -7.6, "upper_mark_eV": -0.9}}, "states_at_the_fermi_level_per_eV_per_atom": 0.45, "mean_states_per_eV_per_atom_in_ranges_from_the_fermi_level": {"−1.5 to 0 eV": 0.59, "−0.3 to 0 eV": 0.44, "0 to 0.3 eV": 0.56, "0 to 1.5 eV": 0.5}, "shares_at_the_fermi_level_percent": {"Mn 3d": 57, "Al 3p": 26, "Gd 5d": 7, "the rest": 10}, "states_at_the_fermi_level_per_eV_per_atom_of_its_element": {"Gd 5d": 0.4, "Gd 4f": 0.023, "Mn 3d": 0.83, "Al 3p": 0.19}}, "ground_state": {"method": "r²SCAN", "program": "our DFT code", "energy_above_hull_meV_per_atom": 0, "magnetic_order": "ferrimagnetic", "kind_of_order_is_decided_in_this_method": false}, "notes_on_the_results": {"notes": ["Within 1.5 eV of the Fermi level the density of states, per eV and atom and averaged over about 0.1 eV, is highest (0.86) at the lower end of that range. Within 1.5 eV of the Fermi level it is lowest (0.41) at +1.30 eV.", "The remaining notes are on the crystal's structure and ground state.", "The magnetic order is undecided, since the lowest states are too close to rank with confidence."]}, "run_times": {"this_property": ["Our DFT code, r²SCAN single point with density of states (13 atoms, 8×8×8 k-mesh, 15×15×15 k-mesh for the density of states, spin-polarised): 58 s on 16 vCPUs (AMD EPYC)."]}}